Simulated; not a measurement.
{"material": "amorphous Al₀.₆Zr₀.₄O₁.₇ on GaN", "family": "amorphous insulators on GaN and silicon carbide", "design": {"channel": "GaN", "host": "Al", "guest": "Zr", "share": 0.4, "nitrogen": 0}, "what": "one periodic stack of amorphous Al₀.₆Zr₀.₄O₁.₇ and GaN(0001), with two interfaces", "formula": "Al26Ga120Zr17H18N120O82", "method": "Quenched from the melt with the learned potential PET-MAD, and partly relaxed in r²SCAN with the channel's inner planes held. The barriers use this stack's line-up, HSE06 edges for the channel, and dielectric-dependent PBE0 edges for the vibrating glass. The channel is two mirrored halves, whose backs are capped with hydrogen and face each other across a gap.", "check_against_measurements": {"summary": "Barriers for holes were compared with 18 photoemission values from three groups, mostly of simple oxides on GaN. A change of insulator within one group's values was 0.63 eV off, against 1.03 eV for predicting no change, but among the metal oxides alone it was hardly better than predicting no change. Barriers for electrons failed the same check (1.6 eV off, no better than no change), and oxynitrides, the interface's own dipole and the other properties are unchecked.", "properties": {"barrier for holes": {"bar": "missed, with an error in a change of 0.63 eV, where 0.5 was allowed and predicting no change gives 1.03", "least_change_taken_as_resolved": "0.65 eV"}}, "failed": {"barrier for electrons": "an error in a change of 1.63 eV, against a bar of 0.50 and 1.60 for predicting no change"}}, "known_limit": "Against 12 measured cases on GaN and SiC, ten of this method's conduction edges were within about 0.8 eV, as often high as low. MgO's was about 3 eV too low, and that of an oxide of Al and Ti 1.5 eV too high. So a change in the barrier for electrons between insulators was no better than predicting none.", "caveats": ["By our own rule, a cell is partly crystallised if its cations' strongest Bragg peak is over half a perfect crystal's. Glassy ones have 0.15 to 0.4 of it, and some lie between.", "The hybrid's gaps of these glasses can miss those of real films by about 2 eV either way. Silica's is 9.9 eV against a measured 8.9 (Afanas'ev and Stesmans, 2000), and MgO's barriers on GaN are 2.3 eV for holes and 0.1 for electrons, against a measured 1.2 and 2.8 (Supardan and colleagues, 2019)."], "against_photoemission": "This very pair wasn't compared. In the check's Al₂O₃ on GaN, the insulator's conduction edge over the channel's valence edge is 0.13 eV above the median of 3 series of measurements (whose values span 0.8 eV), and the barrier for holes is within 0.1 eV of the median of 2 series of measurements (whose values span 0.8 eV). In the check's Al₀.₆₄Ti₀.₃₆O₁.₆₈ on GaN, the insulator's conduction edge over the channel's valence edge is 1.55 eV above one group's measured value, and the barrier for holes is 0.66 eV above one group's measured value. This design may miss by another amount.", "quench_ps": 13.8, "partly_crystallised": false, "strongest_bragg_peak_of_the_cations": 0.206, "barriers_ev": {"electrons": 2.139, "holes": 1.345}, "r2scan_gap_at_one_k_point_ev": 2.397, "largest_force_left_ev_angstrom": 0.026, "structure_from_learned_potential": {"lattice_angstrom": [[9.567, 5.524, 0.0], [-9.567, 5.524, 0.0], [0.0, 0.0, 45.372]], "sites_fractional": [["Ga", 0.0078, 0.5006, 0.6173], ["Ga", 0.175, 0.8363, 0.6197], ["Ga", 0.0072, 0.9997, 0.6186], ["Ga", 0.1761, 0.3368, 0.6162], ["Ga", 0.3444, 0.6737, 0.6186], ["Ga", 0.3404, 0.1685, 0.6173], ["Ga", 0.5041, 0.5055, 0.6193], ["Ga", 0.6747, 0.8376, 0.6184], ["Ga", 0.5047, 0.0042, 0.6166], ["Ga", 0.6711, 0.3361, 0.6156], ["Ga", 0.8406, 0.6685, 0.6185], ["Ga", 0.8359, 0.1648, 0.62], ["N", 0.1738, 0.6688, 0.6053], ["N", 0.3375, 0.0022, 0.6031], ["N", 0.1719, 0.1674, 0.604], ["N", 0.3396, 0.5058, 0.6036], ["N", 0.5098, 0.8393, 0.6035], ["N", 0.5039, 0.3391, 0.6041], ["N", 0.6726, 0.6679, 0.6048], ["N", 0.841, 0.0024, 0.6047], ["N", 0.6741, 0.1697, 0.6037], ["N", 0.8416, 0.503, 0.604], ["N", 0.0068, 0.8325, 0.6041], ["N", 0.0043, 0.3323, 0.6044], ["Ga", 0.168, 0.6676, 0.5616], ["Ga", 0.3333, 0.9999, 0.5608], ["Ga", 0.1669, 0.1661, 0.561], ["Ga", 0.3345, 0.5013, 0.5609], ["Ga", 0.5014, 0.834, 0.561], ["Ga", 0.4999, 0.3344, 0.561], ["Ga", 0.6673, 0.6666, 0.5616], ["Ga", 0.8343, 0.0004, 0.5616], ["Ga", 0.668, 0.1666, 0.5609], ["Ga", 0.8349, 0.5011, 0.5609], ["Ga", 0.0011, 0.8331, 0.5614], ["Ga", 0.9999, 0.3326, 0.5613], ["N", 0.0, 0.5, 0.547], ["N", 0.1667, 0.8333, 0.547], ["N", 0.0, 0.0, 0.547], ["N", 0.1667, 0.3333, 0.547], ["N", 0.3333, 0.6667, 0.547], ["N", 0.3333, 0.1667, 0.547], ["N", 0.5, 0.5, 0.547], ["N", 0.6667, 0.8333, 0.547], ["N", 0.5, 0.0, 0.547], ["N", 0.6667, 0.3333, 0.547], ["N", 0.8333, 0.6667, 0.547], ["N", 0.8333, 0.1667, 0.547], ["Ga", 0.0, 0.5, 0.5039], ["Ga", 0.1667, 0.8333, 0.5039], ["Ga", 0.0, 0.0, 0.5039], ["Ga", 0.1667, 0.3333, 0.5039], ["Ga", 0.3333, 0.6667, 0.5039], ["Ga", 0.3333, 0.1667, 0.5039], ["Ga", 0.5, 0.5, 0.5039], ["Ga", 0.6667, 0.8333, 0.5039], ["Ga", 0.5, 0.0, 0.5039], ["Ga", 0.6667, 0.3333, 0.5039], ["Ga", 0.8333, 0.6667, 0.5039], ["Ga", 0.8333, 0.1667, 0.5039], ["N", 0.1667, 0.6667, 0.4898], ["N", 0.3333, 1.0, 0.4898], ["N", 0.1667, 0.1667, 0.4898], ["N", 0.3333, 0.5, 0.4898], ["N", 0.5, 0.8333, 0.4898], ["N", 0.5, 0.3333, 0.4898], ["N", 0.6667, 0.6667, 0.4898], ["N", 0.8333, 1.0, 0.4898], ["N", 0.6667, 0.1667, 0.4898], ["N", 0.8333, 0.5, 0.4898], ["N", 0.0, 0.8333, 0.4898], ["N", 1.0, 0.3333, 0.4898], ["Ga", 0.1667, 0.6667, 0.4467], ["Ga", 0.3333, 1.0, 0.4467], ["Ga", 0.1667, 0.1667, 0.4467], ["Ga", 0.3333, 0.5, 0.4467], ["Ga", 0.5, 0.8333, 0.4467], ["Ga", 0.5, 0.3333, 0.4467], ["Ga", 0.6667, 0.6667, 0.4467], ["Ga", 0.8333, 1.0, 0.4467], ["Ga", 0.6667, 0.1667, 0.4467], ["Ga", 0.8333, 0.5, 0.4467], ["Ga", 0.0, 0.8333, 0.4467], ["Ga", 1.0, 0.3333, 0.4467], ["N", 0.0, 0.5, 0.4326], ["N", 0.1667, 0.8333, 0.4326], ["N", 0.0, 0.0, 0.4326], ["N", 0.1667, 0.3333, 0.4326], ["N", 0.3333, 0.6667, 0.4326], ["N", 0.3333, 0.1667, 0.4326], ["N", 0.5, 0.5, 0.4326], ["N", 0.6667, 0.8333, 0.4326], ["N", 0.5, 0.0, 0.4326], ["N", 0.6667, 0.3333, 0.4326], ["N", 0.8333, 0.6667, 0.4326], ["N", 0.8333, 0.1667, 0.4326], ["Ga", 0.0, 0.5, 0.3894], ["Ga", 0.1667, 0.8333, 0.3894], ["Ga", 0.0, 0.0, 0.3894], ["Ga", 0.1667, 0.3333, 0.3894], ["Ga", 0.3333, 0.6667, 0.3894], ["Ga", 0.3333, 0.1667, 0.3894], ["Ga", 0.5, 0.5, 0.3894], ["Ga", 0.6667, 0.8333, 0.3894], ["Ga", 0.5, 0.0, 0.3894], ["Ga", 0.6667, 0.3333, 0.3894], ["Ga", 0.8333, 0.6667, 0.3894], ["Ga", 0.8333, 0.1667, 0.3894], ["N", 0.1667, 0.6667, 0.3753], ["N", 0.3333, 1.0, 0.3753], ["N", 0.1667, 0.1667, 0.3753], ["N", 0.3333, 0.5, 0.3753], ["N", 0.5, 0.8333, 0.3753], ["N", 0.5, 0.3333, 0.3753], ["N", 0.6667, 0.6667, 0.3753], ["N", 0.8333, 1.0, 0.3753], ["N", 0.6667, 0.1667, 0.3753], ["N", 0.8333, 0.5, 0.3753], ["N", 0.0, 0.8333, 0.3753], ["N", 1.0, 0.3333, 0.3753], ["H", 0.3333, 1.0, 0.3528], ["H", 0.1667, 0.1667, 0.3528], ["H", 0.3333, 0.5, 0.3528], ["H", 0.5, 0.8333, 0.3528], ["H", 0.6667, 0.6667, 0.3528], ["H", 0.6667, 0.1667, 0.3528], ["H", 0.8333, 0.5, 0.3528], ["H", 0.0, 0.8333, 0.3528], ["H", 1.0, 0.3333, 0.3528], ["Ga", 0.9922, 0.4918, 0.9985], ["Ga", 0.1618, 0.8277, 0.9978], ["Ga", 0.9932, 0.9966, 0.9975], ["Ga", 0.1666, 0.3388, 0.9989], ["Ga", 0.3359, 0.6698, 0.9987], ["Ga", 0.3253, 0.1586, 0.0025], ["Ga", 0.4967, 0.4982, 0.0043], ["Ga", 0.6618, 0.8311, 0.0021], ["Ga", 0.491, 0.9967, 0.0012], ["Ga", 0.6627, 0.3327, 0.0034], ["Ga", 0.8333, 0.6665, 0.9996], ["Ga", 0.8298, 0.1647, 0.999], ["N", 0.1626, 0.6604, 0.0123], ["N", 0.3242, 0.9923, 0.0152], ["N", 0.1591, 0.1653, 0.0125], ["N", 0.3315, 0.5026, 0.0156], ["N", 0.498, 0.8345, 0.0153], ["N", 0.4935, 0.3281, 0.0163], ["N", 0.6662, 0.6658, 0.0148], ["N", 0.8309, 1.0, 0.0139], ["N", 0.663, 0.1633, 0.0138], ["N", 0.8312, 0.5001, 0.0147], ["N", 0.0001, 0.8358, 0.0135], ["N", 0.9949, 0.3294, 0.0136], ["Ga", 0.1664, 0.6659, 0.056], ["Ga", 0.3317, 0.9981, 0.0576], ["Ga", 0.1646, 0.1665, 0.0564], ["Ga", 0.3323, 0.5006, 0.0577], ["Ga", 0.4993, 0.8328, 0.0576], ["Ga", 0.4991, 0.3324, 0.0585], ["Ga", 0.6676, 0.667, 0.0577], ["Ga", 0.834, 0.0007, 0.0569], ["Ga", 0.6667, 0.1655, 0.0572], ["Ga", 0.8342, 0.501, 0.0574], ["Ga", 0.001, 0.8346, 0.0565], ["Ga", 0.9995, 0.3332, 0.0566], ["N", 0.0, 0.5, 0.0713], ["N", 0.1667, 0.8333, 0.0713], ["N", 0.0, 0.0, 0.0713], ["N", 0.1667, 0.3333, 0.0713], ["N", 0.3333, 0.6667, 0.0713], ["N", 0.3333, 0.1667, 0.0713], ["N", 0.5, 0.5, 0.0713], ["N", 0.6667, 0.8333, 0.0713], ["N", 0.5, 0.0, 0.0713], ["N", 0.6667, 0.3333, 0.0713], ["N", 0.8333, 0.6667, 0.0713], ["N", 0.8333, 0.1667, 0.0713], ["Ga", 0.0, 0.5, 0.1145], ["Ga", 0.1667, 0.8333, 0.1145], ["Ga", 0.0, 0.0, 0.1145], ["Ga", 0.1667, 0.3333, 0.1145], ["Ga", 0.3333, 0.6667, 0.1145], ["Ga", 0.3333, 0.1667, 0.1145], ["Ga", 0.5, 0.5, 0.1145], ["Ga", 0.6667, 0.8333, 0.1145], ["Ga", 0.5, 0.0, 0.1145], ["Ga", 0.6667, 0.3333, 0.1145], ["Ga", 0.8333, 0.6667, 0.1145], ["Ga", 0.8333, 0.1667, 0.1145], ["N", 0.1667, 0.6667, 0.1286], ["N", 0.3333, 1.0, 0.1286], ["N", 0.1667, 0.1667, 0.1286], ["N", 0.3333, 0.5, 0.1286], ["N", 0.5, 0.8333, 0.1286], ["N", 0.5, 0.3333, 0.1286], ["N", 0.6667, 0.6667, 0.1286], ["N", 0.8333, 1.0, 0.1286], ["N", 0.6667, 0.1667, 0.1286], ["N", 0.8333, 0.5, 0.1286], ["N", 0.0, 0.8333, 0.1286], ["N", 1.0, 0.3333, 0.1286], ["Ga", 0.1667, 0.6667, 0.1717], ["Ga", 0.3333, 1.0, 0.1717], ["Ga", 0.1667, 0.1667, 0.1717], ["Ga", 0.3333, 0.5, 0.1717], ["Ga", 0.5, 0.8333, 0.1717], ["Ga", 0.5, 0.3333, 0.1717], ["Ga", 0.6667, 0.6667, 0.1717], ["Ga", 0.8333, 1.0, 0.1717], ["Ga", 0.6667, 0.1667, 0.1717], ["Ga", 0.8333, 0.5, 0.1717], ["Ga", 0.0, 0.8333, 0.1717], ["Ga", 1.0, 0.3333, 0.1717], ["N", 0.0, 0.5, 0.1858], ["N", 0.1667, 0.8333, 0.1858], ["N", 0.0, 0.0, 0.1858], ["N", 0.1667, 0.3333, 0.1858], ["N", 0.3333, 0.6667, 0.1858], ["N", 0.3333, 0.1667, 0.1858], ["N", 0.5, 0.5, 0.1858], ["N", 0.6667, 0.8333, 0.1858], ["N", 0.5, 0.0, 0.1858], ["N", 0.6667, 0.3333, 0.1858], ["N", 0.8333, 0.6667, 0.1858], ["N", 0.8333, 0.1667, 0.1858], ["Ga", 0.0, 0.5, 0.229], ["Ga", 0.1667, 0.8333, 0.229], ["Ga", 0.0, 0.0, 0.229], ["Ga", 0.1667, 0.3333, 0.229], ["Ga", 0.3333, 0.6667, 0.229], ["Ga", 0.3333, 0.1667, 0.229], ["Ga", 0.5, 0.5, 0.229], ["Ga", 0.6667, 0.8333, 0.229], ["Ga", 0.5, 0.0, 0.229], ["Ga", 0.6667, 0.3333, 0.229], ["Ga", 0.8333, 0.6667, 0.229], ["Ga", 0.8333, 0.1667, 0.229], ["N", 0.1667, 0.6667, 0.2431], ["N", 0.3333, 1.0, 0.2431], ["N", 0.1667, 0.1667, 0.2431], ["N", 0.3333, 0.5, 0.2431], ["N", 0.5, 0.8333, 0.2431], ["N", 0.5, 0.3333, 0.2431], ["N", 0.6667, 0.6667, 0.2431], ["N", 0.8333, 1.0, 0.2431], ["N", 0.6667, 0.1667, 0.2431], ["N", 0.8333, 0.5, 0.2431], ["N", 0.0, 0.8333, 0.2431], ["N", 1.0, 0.3333, 0.2431], ["H", 0.3333, 1.0, 0.2656], ["H", 0.1667, 0.1667, 0.2656], ["H", 0.3333, 0.5, 0.2656], ["H", 0.5, 0.8333, 0.2656], ["H", 0.6667, 0.6667, 0.2656], ["H", 0.6667, 0.1667, 0.2656], ["H", 0.8333, 0.5, 0.2656], ["H", 0.0, 0.8333, 0.2656], ["H", 1.0, 0.3333, 0.2656], ["O", 0.3452, 0.1569, 0.9622], ["Zr", 0.3704, 0.0441, 0.9254], ["Zr", 0.8379, 0.4793, 0.6811], ["O", 0.1702, 0.2556, 0.8139], ["Al", 0.5423, 0.6582, 0.8902], ["O", 0.9499, 0.9846, 0.9559], ["O", 0.0403, 0.8481, 0.7038], ["O", 0.937, 0.7131, 0.7598], ["O", 0.6574, 0.6787, 0.7021], ["O", 0.2676, 0.7745, 0.7272], ["O", 0.7531, 0.7367, 0.804], ["O", 0.9882, 0.987, 0.872], ["O", 0.1853, 0.3875, 0.9603], ["Al", 0.4218, 0.3813, 0.8916], ["Al", 0.8055, 0.9523, 0.8719], ["Zr", 0.2091, 0.1403, 0.7884], ["Al", 0.0203, 0.3244, 0.6699], ["O", 0.1264, 0.2362, 0.7554], ["Zr", 0.3168, 0.7474, 0.8694], ["Zr", 0.3847, 0.8622, 0.6873], ["O", 0.4846, 0.7793, 0.9002], ["Zr", 0.0183, 0.6433, 0.9323], ["O", 0.5859, 0.1095, 0.9183], ["O", 0.3954, 0.5041, 0.9119], ["O", 0.5091, 0.0249, 0.6567], ["O", 0.0158, 0.2966, 0.7077], ["O", 0.4207, 0.5164, 0.8047], ["Al", 0.3492, 0.5145, 0.9479], ["O", 0.7714, 0.5414, 0.7165], ["O", 0.192, 0.5954, 0.8343], ["Al", 0.0774, 0.8874, 0.8804], ["Al", 0.9148, 0.1017, 0.9347], ["Al", 0.3994, 0.4661, 0.7642], ["O", 0.39, 0.714, 0.6579], ["O", 0.2133, 0.8611, 0.6595], ["O", 0.9395, 0.4668, 0.9585], ["O", 0.8712, 0.296, 0.8962], ["O", 0.7517, 0.2894, 0.703], ["O", 0.1303, 0.0087, 0.7515], ["Al", 0.801, 0.8073, 0.9429], ["Al", 0.0895, 0.6003, 0.8054], ["Al", 0.8104, 0.2913, 0.7885], ["O", 0.8034, 0.0828, 0.8521], ["O", 0.8517, 0.694, 0.96], ["O", 0.6295, 0.442, 0.818], ["Al", 0.5849, 0.3943, 0.7814], ["Zr", 0.6081, 0.6195, 0.8313], ["Al", 0.059, 0.3826, 0.8991], ["O", 0.6506, 0.1399, 0.7957], ["O", 0.3879, 0.6822, 0.9594], ["O", 0.9401, 0.6184, 0.8107], ["O", 0.6754, 0.7808, 0.8621], ["O", 0.1794, 0.3444, 0.6575], ["O", 0.8273, 0.1697, 0.9567], ["O", 0.6741, 0.3462, 0.656], ["O", 0.8101, 0.6182, 0.856], ["Zr", 0.1288, 0.8313, 0.7403], ["Zr", 0.2491, 0.4371, 0.8362], ["O", 0.2032, 0.0429, 0.9004], ["O", 0.6348, 0.3266, 0.963], ["Al", 0.5936, 0.5144, 0.7197], ["O", 0.464, 0.7444, 0.7092], ["O", 0.284, 0.5449, 0.7576], ["O", 0.8561, 0.2232, 0.7549], ["O", 0.1646, 0.8357, 0.8546], ["Zr", 0.5606, 0.9022, 0.9343], ["O", 0.7968, 0.4855, 0.9132], ["Al", 0.0666, 0.0999, 0.7287], ["Zr", 0.7918, 0.1331, 0.7147], ["Zr", 0.0722, 0.3947, 0.7478], ["Al", 0.4821, 0.3239, 0.9512], ["O", 0.8884, 0.0006, 0.7155], ["O", 0.847, 0.6557, 0.6599], ["O", 0.8621, 0.1743, 0.6606], ["O", 0.5889, 0.5274, 0.7587], ["O", 0.0009, 0.4718, 0.6594], ["O", 0.3997, 0.2958, 0.7746], ["Zr", 0.3366, 0.3335, 0.6853], ["Zr", 0.8515, 0.8253, 0.686], ["O", 0.1815, 0.1449, 0.6994], ["Zr", 0.4793, 0.9693, 0.8002], ["O", 0.0572, 0.9233, 0.807], ["O", 0.4543, 0.9643, 0.9613], ["O", 0.4343, 0.8812, 0.8401], ["O", 0.1234, 0.5625, 0.9062], ["Al", 0.189, 0.8871, 0.8176], ["O", 0.9981, 0.5257, 0.7306], ["O", 0.9623, 0.7502, 0.9033], ["O", 0.191, 0.7715, 0.7897], ["O", 0.6709, 0.8375, 0.9612], ["O", 0.4718, 0.4671, 0.9639], ["O", 0.0185, 0.9668, 0.6581], ["O", 0.5182, 0.3396, 0.7028], ["O", 0.7437, 0.3968, 0.7708], ["Al", 0.1314, 0.1479, 0.8866], ["O", 0.274, 0.2943, 0.8694], ["O", 0.688, 0.8264, 0.6591], ["O", 0.8262, 0.3473, 0.8313], ["O", 0.4796, 0.8415, 0.771], ["O", 0.4764, 0.5172, 0.6599], ["O", 0.338, 0.0188, 0.7027], ["Al", 0.875, 0.2567, 0.857], ["O", 0.7798, 0.9739, 0.9118], ["Zr", 0.5408, 0.1793, 0.6874], ["Al", 0.9145, 0.7592, 0.7967], ["Al", 0.7987, 0.4924, 0.8322], ["O", 0.0637, 0.3477, 0.8609], ["O", 0.3937, 0.4542, 0.7215], ["Al", 0.7703, 0.6091, 0.8932], ["Zr", 0.7577, 0.3023, 0.931], ["O", 0.5826, 0.0284, 0.7093], ["O", 0.4059, 0.6019, 0.8593], ["O", 0.4607, 0.2764, 0.9139], ["O", 0.6963, 0.695, 0.9142], ["O", 0.316, 0.8721, 0.904], ["O", 0.0069, 0.4322, 0.7878], ["Al", 0.382, 0.7226, 0.7439], ["Al", 0.1898, 0.9996, 0.6786], ["O", 0.0587, 0.2208, 0.9119], ["Al", 0.5283, 0.6888, 0.6783], ["Al", 0.861, 0.536, 0.7476], ["O", 0.1506, 0.8022, 0.9575], ["O", 0.5732, 0.5125, 0.8753], ["O", 0.3446, 0.1712, 0.6582], ["O", 0.3327, 0.0422, 0.8033]]}, "structure_after_r2scan": {"lattice_angstrom": [[9.567, 5.524, 0.0], [-9.567, 5.524, 0.0], [0.0, 0.0, 45.372]], "sites_fractional": [["Ga", 0.0055, 0.4998, 0.6174], ["Ga", 0.1738, 0.8354, 0.6198], ["Ga", 0.0056, 0.998, 0.619], ["Ga", 0.1742, 0.3359, 0.6167], ["Ga", 0.3432, 0.6727, 0.6187], ["Ga", 0.3384, 0.1671, 0.6174], ["Ga", 0.5022, 0.5039, 0.6193], ["Ga", 0.6729, 0.8361, 0.6187], ["Ga", 0.5034, 0.0026, 0.6165], ["Ga", 0.6681, 0.3335, 0.6147], ["Ga", 0.8384, 0.6679, 0.6182], ["Ga", 0.8351, 0.1636, 0.6201], ["N", 0.1724, 0.6677, 0.6054], ["N", 0.3363, 0.0013, 0.6031], ["N", 0.17, 0.1665, 0.6043], ["N", 0.3378, 0.5044, 0.6037], ["N", 0.5087, 0.8382, 0.6035], ["N", 0.5015, 0.3377, 0.6038], ["N", 0.6705, 0.6668, 0.6047], ["N", 0.8397, 0.001, 0.605], ["N", 0.6733, 0.168, 0.6036], ["N", 0.8394, 0.5017, 0.6039], ["N", 0.0057, 0.8315, 0.6041], ["N", 0.003, 0.3318, 0.6045], ["Ga", 0.1679, 0.6675, 0.5617], ["Ga", 0.3332, 0.9999, 0.5608], ["Ga", 0.1666, 0.1661, 0.5613], ["Ga", 0.3342, 0.5011, 0.5611], ["Ga", 0.5014, 0.8339, 0.561], ["Ga", 0.4992, 0.3343, 0.5609], ["Ga", 0.6669, 0.6665, 0.5616], ["Ga", 0.8342, 0.0002, 0.5618], ["Ga", 0.6679, 0.1661, 0.5608], ["Ga", 0.8348, 0.5012, 0.5609], ["Ga", 0.0011, 0.8331, 0.5615], ["Ga", 0.9998, 0.3325, 0.5613], ["N", 0.0, 0.5, 0.547], ["N", 0.1667, 0.8333, 0.547], ["N", 0.0, 0.0, 0.547], ["N", 0.1667, 0.3333, 0.547], ["N", 0.3333, 0.6667, 0.547], ["N", 0.3333, 0.1667, 0.547], ["N", 0.5, 0.5, 0.547], ["N", 0.6667, 0.8333, 0.547], ["N", 0.5, 0.0, 0.547], ["N", 0.6667, 0.3333, 0.547], ["N", 0.8333, 0.6667, 0.547], ["N", 0.8333, 0.1667, 0.547], ["Ga", 0.0, 0.5, 0.5039], ["Ga", 0.1667, 0.8333, 0.5039], ["Ga", 0.0, 0.0, 0.5039], ["Ga", 0.1667, 0.3333, 0.5039], ["Ga", 0.3333, 0.6667, 0.5039], ["Ga", 0.3333, 0.1667, 0.5039], ["Ga", 0.5, 0.5, 0.5039], ["Ga", 0.6667, 0.8333, 0.5039], ["Ga", 0.5, 0.0, 0.5039], ["Ga", 0.6667, 0.3333, 0.5039], ["Ga", 0.8333, 0.6667, 0.5039], ["Ga", 0.8333, 0.1667, 0.5039], ["N", 0.1667, 0.6667, 0.4898], ["N", 0.3333, 1.0, 0.4898], ["N", 0.1667, 0.1667, 0.4898], ["N", 0.3333, 0.5, 0.4898], ["N", 0.5, 0.8333, 0.4898], ["N", 0.5, 0.3333, 0.4898], ["N", 0.6667, 0.6667, 0.4898], ["N", 0.8333, 1.0, 0.4898], ["N", 0.6667, 0.1667, 0.4898], ["N", 0.8333, 0.5, 0.4898], ["N", 0.0, 0.8333, 0.4898], ["N", 1.0, 0.3333, 0.4898], ["Ga", 0.1667, 0.6667, 0.4467], ["Ga", 0.3333, 1.0, 0.4467], ["Ga", 0.1667, 0.1667, 0.4467], ["Ga", 0.3333, 0.5, 0.4467], ["Ga", 0.5, 0.8333, 0.4467], ["Ga", 0.5, 0.3333, 0.4467], ["Ga", 0.6667, 0.6667, 0.4467], ["Ga", 0.8333, 1.0, 0.4467], ["Ga", 0.6667, 0.1667, 0.4467], ["Ga", 0.8333, 0.5, 0.4467], ["Ga", 0.0, 0.8333, 0.4467], ["Ga", 1.0, 0.3333, 0.4467], ["N", 0.0, 0.5, 0.4326], ["N", 0.1667, 0.8333, 0.4326], ["N", 0.0, 0.0, 0.4326], ["N", 0.1667, 0.3333, 0.4326], ["N", 0.3333, 0.6667, 0.4326], ["N", 0.3333, 0.1667, 0.4326], ["N", 0.5, 0.5, 0.4326], ["N", 0.6667, 0.8333, 0.4326], ["N", 0.5, 0.0, 0.4326], ["N", 0.6667, 0.3333, 0.4326], ["N", 0.8333, 0.6667, 0.4326], ["N", 0.8333, 0.1667, 0.4326], ["Ga", 0.0, 0.5, 0.3894], ["Ga", 0.1667, 0.8333, 0.3894], ["Ga", 0.0, 0.0, 0.3894], ["Ga", 0.1667, 0.3333, 0.3894], ["Ga", 0.3333, 0.6667, 0.3894], ["Ga", 0.3333, 0.1667, 0.3894], ["Ga", 0.5, 0.5, 0.3894], ["Ga", 0.6667, 0.8333, 0.3894], ["Ga", 0.5, 0.0, 0.3894], ["Ga", 0.6667, 0.3333, 0.3894], ["Ga", 0.8333, 0.6667, 0.3894], ["Ga", 0.8333, 0.1667, 0.3894], ["N", 0.1667, 0.6667, 0.3753], ["N", 0.3333, 1.0, 0.3753], ["N", 0.1667, 0.1667, 0.3753], ["N", 0.3333, 0.5, 0.3753], ["N", 0.5, 0.8333, 0.3753], ["N", 0.5, 0.3333, 0.3753], ["N", 0.6667, 0.6667, 0.3753], ["N", 0.8333, 1.0, 0.3753], ["N", 0.6667, 0.1667, 0.3753], ["N", 0.8333, 0.5, 0.3753], ["N", 0.0, 0.8333, 0.3753], ["N", 1.0, 0.3333, 0.3753], ["H", 0.3333, 1.0, 0.3528], ["H", 0.1667, 0.1667, 0.3528], ["H", 0.3333, 0.5, 0.3528], ["H", 0.5, 0.8333, 0.3528], ["H", 0.6667, 0.6667, 0.3528], ["H", 0.6667, 0.1667, 0.3528], ["H", 0.8333, 0.5, 0.3528], ["H", 0.0, 0.8333, 0.3528], ["H", 1.0, 0.3333, 0.3528], ["Ga", 0.9911, 0.4927, 0.9985], ["Ga", 0.1601, 0.8275, 0.9979], ["Ga", 0.9922, 0.9969, 0.9976], ["Ga", 0.1649, 0.3392, 0.999], ["Ga", 0.3351, 0.6702, 0.9989], ["Ga", 0.3238, 0.1587, 0.0025], ["Ga", 0.4955, 0.4983, 0.0042], ["Ga", 0.6612, 0.832, 0.0022], ["Ga", 0.4893, 0.997, 0.0013], ["Ga", 0.6618, 0.3338, 0.0032], ["Ga", 0.832, 0.6681, 0.9991], ["Ga", 0.8292, 0.1651, 0.9991], ["N", 0.1619, 0.6607, 0.0123], ["N", 0.3228, 0.9925, 0.0152], ["N", 0.1582, 0.166, 0.0125], ["N", 0.3308, 0.5031, 0.0155], ["N", 0.4971, 0.8349, 0.0152], ["N", 0.4924, 0.3283, 0.0161], ["N", 0.6648, 0.6661, 0.0146], ["N", 0.8301, 0.0006, 0.014], ["N", 0.6621, 0.1641, 0.0136], ["N", 0.8302, 0.5015, 0.0144], ["N", 0.999, 0.8361, 0.0135], ["N", 0.9938, 0.3302, 0.0137], ["Ga", 0.1662, 0.6658, 0.056], ["Ga", 0.3313, 0.9982, 0.0576], ["Ga", 0.1644, 0.1665, 0.0564], ["Ga", 0.3322, 0.5007, 0.0576], ["Ga", 0.4991, 0.8329, 0.0576], ["Ga", 0.4989, 0.3325, 0.0584], ["Ga", 0.6675, 0.667, 0.0575], ["Ga", 0.8339, 0.0008, 0.057], ["Ga", 0.6665, 0.1656, 0.0571], ["Ga", 0.8341, 0.5014, 0.0572], ["Ga", 0.0007, 0.8345, 0.0564], ["Ga", 0.9993, 0.3333, 0.0567], ["N", 0.0, 0.5, 0.0713], ["N", 0.1667, 0.8333, 0.0713], ["N", 0.0, 0.0, 0.0713], ["N", 0.1667, 0.3333, 0.0713], ["N", 0.3333, 0.6667, 0.0713], ["N", 0.3333, 0.1667, 0.0713], ["N", 0.5, 0.5, 0.0713], ["N", 0.6667, 0.8333, 0.0713], ["N", 0.5, 0.0, 0.0713], ["N", 0.6667, 0.3333, 0.0713], ["N", 0.8333, 0.6667, 0.0713], ["N", 0.8333, 0.1667, 0.0713], ["Ga", 0.0, 0.5, 0.1145], ["Ga", 0.1667, 0.8333, 0.1145], ["Ga", 0.0, 0.0, 0.1145], ["Ga", 0.1667, 0.3333, 0.1145], ["Ga", 0.3333, 0.6667, 0.1145], ["Ga", 0.3333, 0.1667, 0.1145], ["Ga", 0.5, 0.5, 0.1145], ["Ga", 0.6667, 0.8333, 0.1145], ["Ga", 0.5, 0.0, 0.1145], ["Ga", 0.6667, 0.3333, 0.1145], ["Ga", 0.8333, 0.6667, 0.1145], ["Ga", 0.8333, 0.1667, 0.1145], ["N", 0.1667, 0.6667, 0.1286], ["N", 0.3333, 1.0, 0.1286], ["N", 0.1667, 0.1667, 0.1286], ["N", 0.3333, 0.5, 0.1286], ["N", 0.5, 0.8333, 0.1286], ["N", 0.5, 0.3333, 0.1286], ["N", 0.6667, 0.6667, 0.1286], ["N", 0.8333, 1.0, 0.1286], ["N", 0.6667, 0.1667, 0.1286], ["N", 0.8333, 0.5, 0.1286], ["N", 0.0, 0.8333, 0.1286], ["N", 1.0, 0.3333, 0.1286], ["Ga", 0.1667, 0.6667, 0.1717], ["Ga", 0.3333, 1.0, 0.1717], ["Ga", 0.1667, 0.1667, 0.1717], ["Ga", 0.3333, 0.5, 0.1717], ["Ga", 0.5, 0.8333, 0.1717], ["Ga", 0.5, 0.3333, 0.1717], ["Ga", 0.6667, 0.6667, 0.1717], ["Ga", 0.8333, 1.0, 0.1717], ["Ga", 0.6667, 0.1667, 0.1717], ["Ga", 0.8333, 0.5, 0.1717], ["Ga", 0.0, 0.8333, 0.1717], ["Ga", 1.0, 0.3333, 0.1717], ["N", 0.0, 0.5, 0.1858], ["N", 0.1667, 0.8333, 0.1858], ["N", 0.0, 0.0, 0.1858], ["N", 0.1667, 0.3333, 0.1858], ["N", 0.3333, 0.6667, 0.1858], ["N", 0.3333, 0.1667, 0.1858], ["N", 0.5, 0.5, 0.1858], ["N", 0.6667, 0.8333, 0.1858], ["N", 0.5, 0.0, 0.1858], ["N", 0.6667, 0.3333, 0.1858], ["N", 0.8333, 0.6667, 0.1858], ["N", 0.8333, 0.1667, 0.1858], ["Ga", 0.0, 0.5, 0.229], ["Ga", 0.1667, 0.8333, 0.229], ["Ga", 0.0, 0.0, 0.229], ["Ga", 0.1667, 0.3333, 0.229], ["Ga", 0.3333, 0.6667, 0.229], ["Ga", 0.3333, 0.1667, 0.229], ["Ga", 0.5, 0.5, 0.229], ["Ga", 0.6667, 0.8333, 0.229], ["Ga", 0.5, 0.0, 0.229], ["Ga", 0.6667, 0.3333, 0.229], ["Ga", 0.8333, 0.6667, 0.229], ["Ga", 0.8333, 0.1667, 0.229], ["N", 0.1667, 0.6667, 0.2431], ["N", 0.3333, 1.0, 0.2431], ["N", 0.1667, 0.1667, 0.2431], ["N", 0.3333, 0.5, 0.2431], ["N", 0.5, 0.8333, 0.2431], ["N", 0.5, 0.3333, 0.2431], ["N", 0.6667, 0.6667, 0.2431], ["N", 0.8333, 1.0, 0.2431], ["N", 0.6667, 0.1667, 0.2431], ["N", 0.8333, 0.5, 0.2431], ["N", 0.0, 0.8333, 0.2431], ["N", 1.0, 0.3333, 0.2431], ["H", 0.3333, 1.0, 0.2656], ["H", 0.1667, 0.1667, 0.2656], ["H", 0.3333, 0.5, 0.2656], ["H", 0.5, 0.8333, 0.2656], ["H", 0.6667, 0.6667, 0.2656], ["H", 0.6667, 0.1667, 0.2656], ["H", 0.8333, 0.5, 0.2656], ["H", 0.0, 0.8333, 0.2656], ["H", 1.0, 0.3333, 0.2656], ["O", 0.3421, 0.156, 0.9621], ["Zr", 0.366, 0.0416, 0.9256], ["Zr", 0.8236, 0.4741, 0.6795], ["O", 0.1653, 0.2506, 0.8137], ["Al", 0.5367, 0.6541, 0.8903], ["O", 0.9485, 0.9857, 0.9564], ["O", 0.0376, 0.8441, 0.7044], ["O", 0.9179, 0.7114, 0.7604], ["O", 0.6549, 0.674, 0.7025], ["O", 0.265, 0.7726, 0.7271], ["O", 0.7429, 0.7328, 0.8046], ["O", 0.9842, 0.9835, 0.8717], ["O", 0.1811, 0.3869, 0.9604], ["Al", 0.4156, 0.377, 0.8914], ["Al", 0.8013, 0.9469, 0.8724], ["Zr", 0.2025, 0.1315, 0.7889], ["Al", 0.0171, 0.3267, 0.6705], ["O", 0.1182, 0.2264, 0.7555], ["Zr", 0.3089, 0.74, 0.87], ["Zr", 0.3835, 0.8589, 0.6875], ["O", 0.4786, 0.7742, 0.9002], ["Zr", 0.0138, 0.6415, 0.9322], ["O", 0.5821, 0.1061, 0.9192], ["O", 0.3882, 0.499, 0.9117], ["O", 0.5068, 0.0219, 0.6564], ["O", 0.0115, 0.3079, 0.7083], ["O", 0.4142, 0.5106, 0.8048], ["Al", 0.3447, 0.5119, 0.9477], ["O", 0.7714, 0.5361, 0.7168], ["O", 0.1848, 0.5912, 0.8343], ["Al", 0.0716, 0.8836, 0.8805], ["Al", 0.913, 0.1006, 0.935], ["Al", 0.3948, 0.4592, 0.7647], ["O", 0.3893, 0.7123, 0.6579], ["O", 0.2095, 0.8575, 0.6597], ["O", 0.937, 0.467, 0.9586], ["O", 0.8674, 0.2918, 0.8969], ["O", 0.7485, 0.2877, 0.7025], ["O", 0.128, 0.9972, 0.7522], ["Al", 0.7963, 0.8108, 0.9419], ["Al", 0.0784, 0.5906, 0.8057], ["Al", 0.8044, 0.2835, 0.7894], ["O", 0.7975, 0.0777, 0.8531], ["O", 0.8468, 0.6969, 0.9595], ["O", 0.6212, 0.4361, 0.8186], ["Al", 0.5776, 0.3851, 0.7822], ["Zr", 0.5996, 0.614, 0.8317], ["Al", 0.0553, 0.3798, 0.8991], ["O", 0.6451, 0.1327, 0.7966], ["O", 0.3855, 0.6809, 0.9591], ["O", 0.9277, 0.6079, 0.81], ["O", 0.6693, 0.7767, 0.8624], ["O", 0.1752, 0.3439, 0.658], ["O", 0.8273, 0.1709, 0.9568], ["O", 0.6642, 0.3394, 0.6549], ["O", 0.8053, 0.615, 0.8562], ["Zr", 0.1147, 0.8095, 0.7419], ["Zr", 0.2412, 0.4321, 0.8359], ["O", 0.1983, 0.0387, 0.9003], ["O", 0.6315, 0.3262, 0.9629], ["Al", 0.5914, 0.5095, 0.72], ["O", 0.4586, 0.7374, 0.7095], ["O", 0.2793, 0.5379, 0.7578], ["O", 0.8503, 0.2199, 0.755], ["O", 0.1568, 0.8285, 0.8551], ["Zr", 0.5475, 0.8926, 0.935], ["O", 0.7924, 0.4823, 0.9133], ["Al", 0.0645, 0.0881, 0.7297], ["Zr", 0.7902, 0.1322, 0.7144], ["Zr", 0.0662, 0.3882, 0.7497], ["Al", 0.4788, 0.3228, 0.9509], ["O", 0.8884, 0.0002, 0.7153], ["O", 0.8404, 0.6532, 0.6594], ["O", 0.862, 0.1742, 0.6607], ["O", 0.5844, 0.5185, 0.759], ["O", 0.992, 0.4704, 0.6595], ["O", 0.3932, 0.288, 0.7751], ["Zr", 0.3323, 0.3297, 0.6856], ["Zr", 0.8503, 0.8234, 0.6867], ["O", 0.179, 0.1403, 0.7001], ["Zr", 0.4731, 0.9632, 0.8008], ["O", 0.0494, 0.9164, 0.8081], ["O", 0.4455, 0.9594, 0.9618], ["O", 0.4245, 0.8742, 0.8404], ["O", 0.1195, 0.5603, 0.9057], ["Al", 0.1813, 0.8792, 0.8181], ["O", 0.01, 0.5459, 0.7388], ["O", 0.956, 0.7476, 0.9034], ["O", 0.177, 0.7627, 0.7895], ["O", 0.667, 0.8396, 0.9613], ["O", 0.4674, 0.4651, 0.9638], ["O", 0.0151, 0.9632, 0.6584], ["O", 0.5181, 0.3391, 0.702], ["O", 0.7363, 0.3882, 0.7715], ["Al", 0.1266, 0.144, 0.8866], ["O", 0.268, 0.2895, 0.8692], ["O", 0.6858, 0.8226, 0.6593], ["O", 0.8158, 0.3406, 0.8326], ["O", 0.4683, 0.8331, 0.7715], ["O", 0.4729, 0.5135, 0.6599], ["O", 0.3401, 0.0185, 0.7021], ["Al", 0.8677, 0.2515, 0.8577], ["O", 0.7821, 0.965, 0.9126], ["Zr", 0.5364, 0.1741, 0.6872], ["Al", 0.9041, 0.7543, 0.7977], ["Al", 0.7896, 0.4857, 0.8329], ["O", 0.0567, 0.3438, 0.8609], ["O", 0.3902, 0.4478, 0.722], ["Al", 0.7644, 0.6052, 0.8935], ["Zr", 0.7542, 0.2994, 0.9316], ["O", 0.5823, 0.0245, 0.7087], ["O", 0.3986, 0.5963, 0.8593], ["O", 0.4564, 0.2738, 0.9137], ["O", 0.6883, 0.6889, 0.9144], ["O", 0.3144, 0.8689, 0.9048], ["O", 0.0014, 0.4164, 0.7907], ["Al", 0.3749, 0.7157, 0.744], ["Al", 0.1864, 0.9945, 0.6794], ["O", 0.0556, 0.2184, 0.9119], ["Al", 0.5262, 0.6852, 0.6785], ["Al", 0.8525, 0.5339, 0.7497], ["O", 0.1444, 0.7979, 0.9577], ["O", 0.5675, 0.5084, 0.8754], ["O", 0.34, 0.1688, 0.6583], ["O", 0.3259, 0.0347, 0.8044]]}, "definitions": "The barrier for holes is the channel's valence edge less the insulator's, and that for electrons is the insulator's conduction edge less the channel's. By our own rule, the glass's valence edge passes over one filled level for every 20 anions, which in oxides usually puts it 0.2 to 0.7 eV under the highest, and with nitrogen can put it further. Its conduction edge passes over up to as many empty levels that are spread over fewer than ten atoms.", "run_times": ["r²SCAN and HSE06 on the channel's crystal (4 atoms): 11 s on 16 vCPUs (Intel Xeon).", "melt, quench and vibrations of the glass with PET-MAD, 6 runs (108 atoms): 985 to 3,198 s each on 4 vCPUs (AMD EPYC, Intel Xeon).", "r²SCAN relaxation of the glass in the DFT code, 6 runs (108 atoms): 69 to 282 s each on 16 vCPUs (AMD EPYC, Intel Xeon).", "levels of the glass in the DFT code, once with HSE06 and twice with dielectric-dependent PBE0, 6 runs (108 atoms): 236 to 320 s each on 16 vCPUs (AMD EPYC).", "melt and quench of the insulator on the channel with PET-MAD, 10 runs (293 atoms): 756 to 1,630 s each on 16 vCPUs (AMD EPYC, Intel Xeon).", "r²SCAN relaxation of the stack in the DFT code, 10 runs (383 atoms): 380 to 723 s each on 16 vCPUs (AMD EPYC, Intel Xeon)."]}